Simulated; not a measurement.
{"material": "amorphous Si₆₃Al₃₇ oxynitride with 19% N", "nominal_atomic_percent": {"Al": 13.92, "N": 11.85, "O": 50.52, "Si": 23.71}, "how_its_cells_were_made": "The learned potential PET-MAD-S 1.6 cooled 6 melts of about 101 atoms (starting temperature 3600 to 4100 K) at 80 to 91 K/ps, with its pressure corrected to DFT's, to 45% of their starting temperature, and then to 300 K in a few ps. VASP, in r²SCAN+rVV10 without spin, then relaxed each glass's atoms and volume at 0 K. Springs kept the hot anions from pairing. So fast a quench leaves more disorder than a real glass has, and the composition may really crystallise or unmix.", "cells": 6, "density": {"method": "The volume that VASP's r²SCAN+rVV10 gave after the learned potential's quench.", "known_error": "It was 4% from the measured density (root mean square) in 45 oxide glasses and dense films.", "g_per_cm3": 2.67}, "thermal_conductivity": {"method": "Calculated by the harmonic theory of Allen and Feldman, in r²SCAN+rVV10 without spin, by our plane-wave PAW DFT code. That relaxed each cell's atoms again at its volume, to 0.003 eV/Å, and found its force constants by perturbation theory, at 500 eV and Γ. They were interpolated to 4×4×4 wavevectors, with the long-ranged forces of the Born charges. A mode's diffusivity sums its couplings to the others by the heat flux, and we gave that sum's delta function a Gaussian's standard deviation of 1.5 to 1.6 meV, which is four spacings of the lower half of the modes. The modes have Bose–Einstein statistics, and the structure is frozen at every temperature. Anharmonicity, the long free paths of sound waves, any electrons' heat and a film's interfaces are left out.", "known_error": "It usually reads low, and it failed its check on films. For about 55 bulk oxide glasses at room temperature, it gave a median 0.8 of the measured value, and 0.65 to 1.1 for eight in ten. About a quarter of those were measured as diffusivities, which we multiplied by our own heat capacities. For 19 oxide and nitride films the median was 0.8 too, but that range was 0.5 to 1.6, and it predicted the changes between one laboratory's films no better than assuming none. In–Zn and In–Ga–Zn oxides read 0.45 to 0.75, and no oxide of Hf or Zr could be checked. Other temperatures are nearly unchecked, and the cold values can be much lower still, as Si₃N₄'s was at 100 K.", "numerical_tests": "In tests on three to fourteen oxide cells each, other k-points, a higher cutoff or HSE06 moved the value at 300 K by under 2%. Twice the atoms moved Al₂O₃'s by 2%, and SiO₂'s by −1 ± 8%. VASP's force constants, with our own sum, agreed within 3% in two cells.", "at_300_k_w_per_m_k": 1.08, "its_standard_error_over_the_cells": 0.02, "by_cell_at_300_k_w_per_m_k": {"1": 1.14, "2": 1.01, "3": 1.03, "4": 1.06, "5": 1.1, "6": 1.14}, "thermal_diffusivity_at_300_k_mm2_per_s": 0.544, "by_temperature_w_per_m_k": {"100 K": 0.464, "150 K": 0.695, "200 K": 0.864, "250 K": 0.987, "300 K": 1.08, "400 K": 1.2, "500 K": 1.28, "600 K": 1.33}}, "minimum_thermal_conductivity": {"method": "Cahill and Pohl's formula, for comparison, with the speeds of sound from Voigt's averages of VASP's r²SCAN+rVV10 elastic constants. For those a learned potential proposed how the ions follow a strain.", "known_error": "For about 75 oxides and nitrides, the value at 300 K was a median 1.0 times the measured one, and 0.7 to 1.6 for eight in ten. Such cells' Young's moduli average about a fifth under the measured ones, so the speeds are probably a tenth low.", "longitudinal_and_transverse_speeds_km_per_s": [7.21, 4.2], "at_300_k_w_per_m_k": 1.3, "at_high_temperature_w_per_m_k": 1.6}, "thermodynamics": {"method": "Our harmonic sums over the same r²SCAN+rVV10 modes of our DFT code, at constant volume.", "known_error": "They weren't checked against measurements. They leave out anharmonicity, expansion, the glass transition and the configurational entropy.", "heat_capacity_j_per_g_k": {"100 K": 0.235, "150 K": 0.394, "200 K": 0.531, "250 K": 0.648, "300 K": 0.744, "400 K": 0.888, "500 K": 0.982, "600 K": 1.05}, "vibrational_entropy_at_300_k_j_per_k_and_mole_of_atoms": 13.1, "zero_point_energy_mev_per_atom": 101.0}, "vibrations": {"method": "Our sums over the same harmonic r²SCAN+rVV10 modes and Allen–Feldman diffusivities of our DFT code, with the cells pooled. A participation ratio is 1 where all atoms share a mode's energy equally.", "known_error": "They weren't checked against measurements. In four cells of various glasses, VASP's wavenumbers agreed within about 5 cm⁻¹ (root mean square). So small a cell describes the lowest band poorly, and overstates a localised mode's participation ratio.", "columns": ["per cent of the modes", "their mean diffusivity in mm²/s", "per cent of the conductivity at 300 K", "their mean participation ratio at Γ", "per cent of the infrared intensity at Γ, by the Born charges of every cell"], "by_wavenumber_per_cm": {"0 to 100": [3.4, 1.072, 11.2, 0.41, 0.2], "100 to 200": [11.1, 0.765, 24.8, 0.49, 1.0], "200 to 300": [13.1, 0.639, 22.8, 0.48, 2.4], "300 to 400": [13.5, 0.531, 17.5, 0.49, 5.7], "400 to 500": [11.2, 0.417, 9.9, 0.47, 7.9], "500 to 600": [8.0, 0.368, 5.2, 0.39, 5.3], "600 to 700": [7.6, 0.325, 3.6, 0.33, 8.3], "700 to 800": [7.9, 0.245, 2.2, 0.28, 11.3], "800 to 900": [6.2, 0.18, 1.0, 0.17, 14.7], "900 to 1000": [4.9, 0.153, 0.5, 0.12, 12.1], "1000 to 1100": [7.0, 0.19, 0.7, 0.15, 19.0], "1100 to 1200": [4.7, 0.259, 0.5, 0.15, 9.2], "1200 to 1300": [1.3, 0.151, 0.1, 0.04, 2.9]}}, "dielectric_response": {"method": "Perturbation theory in r²SCAN+rVV10 by our DFT code, on a shifted 2×2×2 mesh, with the ions' part from the harmonic modes at Γ. One soft mode can dominate that part in a cell, so these are medians over every cell.", "known_error": "These weren't themselves checked against measurements. In 356 oxide cells both constants were a median 2% above those of a method in VASP, whose static constant erred by about 25% against measured oxides. That one was 1.6 to 1.8 times too high for five of nine films with much La or Zr, and only 0.4 to 0.6 of the four highest measured constants, those of Nb₂O₅, SrTa₂O₆, LaLuO₃ and a bismuth borate.", "electronic_dielectric_constant": 2.7, "static_dielectric_constant": 6.41, "mean_born_charges_e": {"Al": 2.72, "N": -2.07, "O": -1.76, "Si": 3.2}}, "run_times": ["r²SCAN+rVV10 relaxation, perturbation theory with a field and Allen–Feldman sums in our DFT code, 6 runs (101 atoms): 331 to 399 s each on 16 vCPUs (AMD EPYC)."]}